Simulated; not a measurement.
{"formula": "MnRhS4", "space_group": "P2_1/c", "property": "relaxed structure and formation energy", "method": {"name": "r²SCAN", "program": "dft", "known_error": "On compounds other than oxides and halides in our tests, it missed measured formation enthalpies by 0.06 eV per atom and volumes by 1.6% on average. Its competing phases and elements may have used one too. Put on one zero, their energies agreed within 0.13 meV per atom in nine of ten, but about one magnetic run in fifty ended in another state."}, "notes": ["A learned potential took the relaxation's first steps, and DFT finished it. No distortion of lower symmetry was looked for, except any that an order of spins or orbitals brings, so the crystal may be unstable against one.", "The hull is built from a list of measured and predicted phases of these elements, in the same method. Most of those were relaxed by a learned potential and then loosely by DFT, which in a few left the potential's cell as it was.", "In our tests the cohesive energies of 22 transition metals missed by 0.4 eV per atom on average, and a compound carries its elements' errors in proportion.", "A label such as S1 counts that element's sites, in the structure's order.", "Our list of phases has no other structure of this formula, so none was compared."], "caution": "Some of these results are doubtful; see the notes after them.", "structure": {"cell": {"a": 5.543, "b": 5.543, "c": 5.549, "beta": 90.56}, "sites": [["Mn", "2a", 0, 0, 0], ["Rh", "2d", 0.5, 0, 0.5], ["S", "4e", 0.102, 0.1214, 0.6233], ["S", "4e", 0.3728, 0.6073, 0.6057]], "relaxed_in": "r²SCAN", "before_relaxation": {"source": "a calculated one from the Alexandria database", "space_group": "P2_1/c", "cell": {"a": 5.565, "b": 5.561, "c": 5.568, "beta": 90.46}, "sites": [["Mn", "2a", 0, 0, 0], ["Rh", "2d", 0.5, 0, 0.5], ["S", "4e", 0.1024, 0.1239, 0.6257], ["S", "4e", 0.3712, 0.6081, 0.6063]]}}, "values": {"formation_energy_eV_per_atom": -0.581, "energy_above_hull_meV_per_atom": 102, "cohesive_energy_eV_per_atom": 4.0, "band_gap_eV": 0.0, "states_at_fermi_level_per_eV_per_atom": 0.015, "unenhanced_sommerfeld_coefficient_mJ_per_K2_per_mol_of_atoms": 0.04, "density_g_per_cm3": 5.57, "volume_Å3_per_atom": 14.21, "magnetic_order": "none", "dimensions_of_bonding": 3, "is_polar": false, "nearest_neighbours_Å": {"S–S": 2.19, "Mn–S": 2.22, "Rh–S": 2.36}, "neighbours": {"Mn": "6 S (2 at 2.22, 2 at 2.27 and 2 at 2.28 Å) [MnS₆ octahedron, angles 85 to 95°]", "Rh": "6 S (2 at 2.36, 2 at 2.37 and 2 at 2.41 Å) [RhS₆ octahedron, angles 85 to 95°]", "S1": "1 S at 2.22 Å, 2 Mn at 2.27 and 2.28 Å and 1 Rh at 2.41 Å", "S2": "1 S at 2.19 Å, 1 Mn at 2.22 Å and 2 Rh at 2.36 and 2.37 Å"}, "shortest_distances_of_other_pairs_Å": {"Mn–Rh": 3.9, "Mn–Mn": 3.92, "Rh–Rh": 3.92}, "lowest_mixture_of_other_formulas": [{"formula": "Rh3S8", "space_group": "P2_1/c", "share_of_atoms": 0.611, "formation_energy_eV_per_atom": -0.496, "structure_is_by_analogy": true}, {"formula": "MnS", "space_group": "F-43m", "share_of_atoms": 0.222, "formation_energy_eV_per_atom": -1.12, "structure_is_from": "the Materials Project"}, {"formula": "MnS2", "space_group": "P-3m1", "share_of_atoms": 0.167, "formation_energy_eV_per_atom": -0.782, "structure_is_by_analogy": true}], "energy_above_that_mixture_meV_per_atom": 102}, "notes_on_the_results": {"notes": ["The states at the Fermi level are averaged over about 0.1 eV. The mesh of k-points doesn't resolve so few, so they and the Sommerfeld coefficient are only rough.", "Through its 6 S, Mn shares corners with 4 Mn (Mn–S–Mn 119°) and 8 Rh. Through its 6 S, Rh shares corners with 8 Mn and 4 Rh (Rh–S–Rh 112°).", "The formation energy is relative to antiferromagnetic δ-Mn (lower in r²SCAN than its usual form), fcc Rh and orthorhombic S₈.", "The MnS in the mixture lies 45 meV per atom below its usual form, which is in space group Fm-3m (COD 9008675).", "The relaxed crystal is itself among the listed phases, one built by analogy with a form of CoRhS₄.", "This is the lowest state found from seven collinear starts. With the two compared states relaxed and with the full k-points, this state lies 101 meV per Mn or Rh atom below the state whose large Mn spins are parallel. Of the final runs with clear moments, the lowest is ferrimagnetic, with moments of up to 4.3 μB, and lies 91 meV per Mn or Rh atom above the ground state.", "Any gap is under 0.05 eV, as the valence and conduction bands touch or nearly do.", "Its bands, in r²SCAN, touch or overlap only slightly, and that functional can close a real gap."]}, "run_times": {"relaxation_and_ground_state": ["The learned potential PET-OMat, first guess at the structure, which DFT may not use (12 atoms): 14 s on 4 vCPUs (AMD EPYC).", "r²SCAN single point, 2 runs (12 atoms): 15 s (250 k-points, light settings) and 16 s (48 k-points, spin-polarised) on 4 vCPUs (AMD EPYC).", "r²SCAN single point, 12 runs: from 10 s (12 atoms, 250 k-points, spin-polarised, light settings) to 55 s (24 atoms, 216 k-points, spin-polarised) on 16 vCPUs, summing to 4.7 min.", "r²SCAN relaxation, 3 runs: from 16 s (12 atoms, 250 k-points, 6 steps) to 2.3 min (24 atoms, 100 k-points, spin-polarised, 15 steps) on 16 vCPUs (AMD EPYC), summing to 3.2 min.", "r²SCAN single point with band energies, 3 runs (12 atoms, 250 k-points): from 8 s (bands at 25 k-points) to 28 s (bands at 1,227 k-points) on 16 vCPUs (AMD EPYC), summing to 52 s.", "Together these used 2.4 vCPU-hours."]}}